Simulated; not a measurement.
{"material": "amorphous Sm₀.₆Hf₀.₄O₁.₇ on 4H-SiC", "family": "amorphous insulators on GaN and silicon carbide", "design": {"channel": "4H-SiC", "host": "Sm", "guest": "Hf", "share": 0.4, "nitrogen": 0}, "what": "one cell of amorphous Sm₀.₆Hf₀.₄O₁.₇", "formula": "Hf15Sm22O63", "method": "Quenched from the melt with the learned potential PET-MAD, which also gave the vibrations, and relaxed with its cell in r²SCAN (our DFT code). The gap with vibrations is from one snapshot, so its difference from the gap at rest is noisy. A gap is at Γ. It passes over one filled level for every 20 anions, and up to as many empty ones that are spread over fewer than ten atoms. The optical permittivity is from r²SCAN in VASP.", "check_against_measurements": {"summary": "Barriers for holes were compared with 18 photoemission values from three groups, mostly of simple oxides on GaN. A change of insulator within one group's values was 0.63 eV off, against 1.03 eV for predicting no change, but among the metal oxides alone it was hardly better than predicting no change. Barriers for electrons failed the same check (1.6 eV off, no better than no change), and oxynitrides, the interface's own dipole and the other properties are unchecked.", "properties": {"barrier for holes": {"bar": "missed, with an error in a change of 0.63 eV, where 0.5 was allowed and predicting no change gives 1.03", "least_change_taken_as_resolved": "0.65 eV"}}, "failed": {"barrier for electrons": "an error in a change of 1.63 eV, against a bar of 0.50 and 1.60 for predicting no change"}}, "known_limit": "Against 12 measured cases on GaN and SiC, ten of this method's conduction edges were within about 0.8 eV, as often high as low. MgO's was about 3 eV too low, and that of an oxide of Al and Ti 1.5 eV too high. So a change in the barrier for electrons between insulators was no better than predicting none. Where our DFT code holds a lanthanide's 4f shell in the core, it uses pslibrary's PAW files with an added f projector. That projector was set by agreement with VASP, so a repeat in VASP isn't wholly independent.", "caveats": ["The learned potential treated Sm as Y. DFT has Sm with its 4f shell in the core, so the edges leave out any 4f levels.", "By our own rule, a cell is partly crystallised if its cations' strongest Bragg peak is over half a perfect crystal's. Glassy ones have 0.15 to 0.4 of it, and some lie between.", "The hybrid's gaps of these glasses can miss those of real films by about 2 eV either way. Silica's is 9.9 eV against a measured 8.9 (Afanas'ev and Stesmans, 2000), and MgO's barriers on GaN are 2.3 eV for holes and 0.1 for electrons, against a measured 1.2 and 2.8 (Supardan and colleagues, 2019)."], "quench_ps": 13.8, "partly_crystallised": false, "density_g_cm3": 7.576, "optical_permittivity_zz": 3.948, "gap_ev": {"r2scan": 4.108, "hse06": 5.117, "dielectric_dependent_pbe0": 5.887, "dielectric_dependent_pbe0_with_vibrations": 5.747}, "cations": {"Hf": {"anions_around": 5.867, "median_bond_angstrom": 2.08}, "Sm": {"anions_around": 6.273, "median_bond_angstrom": 2.365}}, "largest_force_left_ev_angstrom": 0.036, "structure_from_learned_potential": {"lattice_angstrom": [[11.352, 0.0, 0.0], [0.0, 11.352, 0.0], [0.0, 0.0, 11.352]], "sites_fractional": [["O", 0.7011, 0.8495, 0.5603], ["Hf", 0.7576, 0.0226, 0.4847], ["Sm", 0.5996, 0.4773, 0.4906], ["Hf", 0.6478, 0.6408, 0.0882], ["O", 0.8661, 0.3404, 0.3181], ["O", 0.9383, 0.4302, 0.786], ["O", 0.2354, 0.2291, 0.8449], ["Hf", 0.5208, 0.8254, 0.5495], ["Hf", 0.2062, 0.6469, 0.8567], ["Sm", 0.3055, 0.6348, 0.574], ["O", 0.3514, 0.8266, 0.1967], ["O", 0.8955, 0.7074, 0.2797], ["Hf", 0.0881, 0.3271, 0.8444], ["Sm", 0.9989, 0.1243, 0.0643], ["O", 0.2376, 0.4688, 0.5028], ["O", 0.5908, 0.2505, 0.0793], ["O", 0.0719, 0.8484, 0.1298], ["O", 0.4944, 0.002, 0.5624], ["Sm", 0.8369, 0.7329, 0.4678], ["O", 0.1617, 0.171, 0.4303], ["Sm", 0.0751, 0.7677, 0.3085], ["Hf", 0.4902, 0.8783, 0.9101], ["O", 0.2468, 0.6737, 0.3704], ["O", 0.6573, 0.0336, 0.1738], ["O", 0.4764, 0.6502, 0.4768], ["Sm", 0.0615, 0.8353, 0.6708], ["O", 0.7587, 0.5604, 0.4085], ["Sm", 0.0417, 0.493, 0.6008], ["O", 0.6543, 0.1381, 0.4109], ["Sm", 0.9656, 0.8086, 0.9574], ["O", 0.0413, 0.3183, 0.0193], ["O", 0.9042, 0.85, 0.7778], ["Sm", 0.7017, 0.2422, 0.2513], ["O", 0.7664, 0.5026, 0.1428], ["O", 0.7343, 0.5235, 0.8848], ["O", 0.7545, 0.0617, 0.6593], ["O", 0.3534, 0.5593, 0.7489], ["Hf", 0.7837, 0.5247, 0.7143], ["O", 0.3426, 0.8246, 0.597], ["O", 0.0069, 0.1881, 0.7768], ["O", 0.7505, 0.2135, 0.8717], ["Sm", 0.3579, 0.3492, 0.7144], ["Sm", 0.7266, 0.9032, 0.7535], ["O", 0.5509, 0.3478, 0.3282], ["O", 0.7409, 0.3842, 0.6244], ["O", 0.9955, 0.3142, 0.5455], ["Hf", 0.4174, 0.7023, 0.3022], ["O", 0.3339, 0.1672, 0.6168], ["O", 0.2034, 0.4791, 0.9366], ["Hf", 0.1802, 0.4975, 0.3471], ["O", 0.0321, 0.1192, 0.2443], ["O", 0.0341, 0.6324, 0.9195], ["Sm", 0.7945, 0.8679, 0.182], ["O", 0.3102, 0.2928, 0.1115], ["O", 0.3724, 0.9984, 0.8358], ["O", 0.6255, 0.5897, 0.6666], ["O", 0.536, 0.5127, 0.007], ["O", 0.2929, 0.5136, 0.2037], ["O", 0.8192, 0.7096, 0.0464], ["Hf", 0.5002, 0.9553, 0.2182], ["O", 0.5359, 0.8203, 0.7392], ["O", 0.017, 0.8101, 0.4841], ["O", 0.528, 0.5905, 0.2272], ["O", 0.4357, 0.9803, 0.0517], ["O", 0.0326, 0.5208, 0.163], ["Sm", 0.2409, 0.8872, 0.0409], ["Sm", 0.5191, 0.6182, 0.8272], ["Sm", 0.9057, 0.5199, 0.9938], ["Sm", 0.3636, 0.1646, 0.9633], ["O", 0.1652, 0.3792, 0.6955], ["Hf", 0.1724, 0.4175, 0.0988], ["Sm", 0.6309, 0.3545, 0.9242], ["O", 0.9027, 0.1177, 0.4841], ["Hf", 0.7193, 0.1033, 0.0101], ["O", 0.5997, 0.7408, 0.9472], ["Hf", 0.9955, 0.2298, 0.3823], ["O", 0.1666, 0.9942, 0.6536], ["O", 0.1465, 0.6564, 0.6874], ["Hf", 0.8771, 0.5186, 0.2844], ["O", 0.2011, 0.0745, 0.0649], ["O", 0.0237, 0.5526, 0.4045], ["Sm", 0.4648, 0.4132, 0.1664], ["O", 0.8091, 0.909, 0.3641], ["O", 0.8283, 0.2008, 0.109], ["O", 0.8936, 0.6261, 0.6262], ["O", 0.411, 0.0905, 0.2957], ["O", 0.4691, 0.2965, 0.8569], ["O", 0.8606, 0.9828, 0.0219], ["Sm", 0.8431, 0.2303, 0.6867], ["O", 0.3564, 0.7423, 0.9215], ["O", 0.1377, 0.3392, 0.2748], ["O", 0.1452, 0.8239, 0.8742], ["Sm", 0.2297, 0.1575, 0.2478], ["Sm", 0.4746, 0.1867, 0.4675], ["Hf", 0.3411, 0.9945, 0.666], ["O", 0.6328, 0.9848, 0.9021], ["O", 0.6171, 0.7984, 0.175], ["O", 0.5002, 0.85, 0.3706], ["O", 0.4811, 0.3517, 0.5673], ["Sm", 0.1365, 0.1825, 0.6172]]}, "structure_after_r2scan": {"lattice_angstrom": [[11.495, 0.056, 0.122], [0.056, 11.429, 0.012], [0.122, 0.012, 11.669]], "sites_fractional": [["O", 0.6992, 0.8567, 0.5587], ["Hf", 0.7578, 0.0268, 0.4814], ["Sm", 0.6053, 0.4798, 0.4896], ["Hf", 0.6433, 0.6419, 0.0957], ["O", 0.87, 0.3426, 0.3143], ["O", 0.933, 0.4258, 0.7826], ["O", 0.2354, 0.2335, 0.8511], ["Hf", 0.5234, 0.8299, 0.5499], ["Hf", 0.2086, 0.6435, 0.8552], ["Sm", 0.3155, 0.6274, 0.5754], ["O", 0.35, 0.8295, 0.2073], ["O", 0.898, 0.7063, 0.2789], ["Hf", 0.0867, 0.3246, 0.8425], ["Sm", 0.9968, 0.1241, 0.0595], ["O", 0.2373, 0.4616, 0.5006], ["O", 0.5837, 0.2448, 0.0777], ["O", 0.0656, 0.8483, 0.1278], ["O", 0.4931, 0.0028, 0.5684], ["Sm", 0.8374, 0.7335, 0.4687], ["O", 0.1578, 0.1657, 0.4249], ["Sm", 0.082, 0.7615, 0.3073], ["Hf", 0.4892, 0.8779, 0.9096], ["O", 0.262, 0.666, 0.3738], ["O", 0.6554, 0.0321, 0.1726], ["O", 0.4884, 0.6583, 0.4765], ["Sm", 0.0643, 0.8309, 0.6701], ["O", 0.7693, 0.5577, 0.4085], ["Sm", 0.0426, 0.4945, 0.5979], ["O", 0.6532, 0.1363, 0.4078], ["Sm", 0.9631, 0.8061, 0.9561], ["O", 0.039, 0.3223, 0.0134], ["O", 0.906, 0.8571, 0.7781], ["Sm", 0.7023, 0.2449, 0.2489], ["O", 0.7619, 0.5032, 0.1496], ["O", 0.729, 0.5291, 0.8767], ["O", 0.7498, 0.0676, 0.65], ["O", 0.3552, 0.5577, 0.754], ["Hf", 0.7839, 0.5286, 0.7126], ["O", 0.35, 0.8228, 0.6054], ["O", 0.0103, 0.1882, 0.7768], ["O", 0.7497, 0.1997, 0.8687], ["Sm", 0.3585, 0.3488, 0.7197], ["Sm", 0.7254, 0.9116, 0.7516], ["O", 0.5468, 0.3484, 0.3276], ["O", 0.7414, 0.3903, 0.625], ["O", 0.9964, 0.3145, 0.5408], ["Hf", 0.4263, 0.7118, 0.3098], ["O", 0.3351, 0.1644, 0.6228], ["O", 0.2063, 0.483, 0.9419], ["Hf", 0.1871, 0.4936, 0.348], ["O", 0.0234, 0.1267, 0.2412], ["O", 0.0321, 0.6262, 0.9114], ["Sm", 0.7965, 0.8663, 0.1853], ["O", 0.3014, 0.293, 0.11], ["O", 0.3691, 0.995, 0.8391], ["O", 0.6314, 0.5979, 0.6641], ["O", 0.5426, 0.514, 0.0153], ["O", 0.2809, 0.512, 0.1972], ["O", 0.8127, 0.7047, 0.049], ["Hf", 0.4991, 0.9557, 0.2177], ["O", 0.5378, 0.8217, 0.7442], ["O", 0.0218, 0.8063, 0.482], ["O", 0.5214, 0.5913, 0.2306], ["O", 0.436, 0.9726, 0.0546], ["O", 0.0235, 0.5179, 0.1545], ["Sm", 0.242, 0.8807, 0.0421], ["Sm", 0.5235, 0.6176, 0.8332], ["Sm", 0.9018, 0.5126, 0.99], ["Sm", 0.3679, 0.1634, 0.9668], ["O", 0.1631, 0.3795, 0.6979], ["Hf", 0.1665, 0.4195, 0.097], ["Sm", 0.6374, 0.3507, 0.9247], ["O", 0.8988, 0.1228, 0.4774], ["Hf", 0.7155, 0.0983, 0.0107], ["O", 0.5919, 0.7438, 0.9617], ["Hf", 0.9955, 0.2332, 0.3802], ["O", 0.1729, 0.9907, 0.6538], ["O", 0.1521, 0.6518, 0.6894], ["Hf", 0.8799, 0.5196, 0.278], ["O", 0.2005, 0.0715, 0.064], ["O", 0.0321, 0.5561, 0.3938], ["Sm", 0.4593, 0.4121, 0.1648], ["O", 0.8127, 0.9121, 0.366], ["O", 0.8206, 0.2078, 0.0948], ["O", 0.8952, 0.6318, 0.6314], ["O", 0.4134, 0.0917, 0.2909], ["O", 0.4725, 0.301, 0.8607], ["O", 0.8543, 0.9828, 0.0216], ["Sm", 0.8451, 0.2326, 0.6834], ["O", 0.3566, 0.7386, 0.9192], ["O", 0.1348, 0.3413, 0.2777], ["O", 0.1464, 0.8165, 0.8743], ["Sm", 0.2281, 0.1547, 0.2432], ["Sm", 0.4706, 0.1866, 0.4657], ["Hf", 0.3435, 0.9917, 0.6725], ["O", 0.6254, 0.9875, 0.9045], ["O", 0.613, 0.7952, 0.1881], ["O", 0.4983, 0.8615, 0.3767], ["O", 0.4807, 0.3545, 0.5678], ["Sm", 0.1389, 0.1808, 0.6123]]}, "run_times": ["r²SCAN and HSE06 on the channel's crystal in our DFT code (8 atoms): 8 s on 16 vCPUs (Intel Xeon).", "melt, quench and vibrations of the glass with PET-MAD, 6 runs (100 atoms): 1,851 to 1,987 s each on 4 vCPUs (AMD EPYC).", "r²SCAN relaxation of the glass in our DFT code, 6 runs (100 atoms): 214 to 897 s each on 16 vCPUs (Intel Xeon).", "levels of the glass in our DFT code, once with HSE06 and twice with dielectric-dependent PBE0, 6 runs (100 atoms): 527 to 789 s each on 16 vCPUs (Intel Xeon).", "melt and quench of the insulator on the channel with PET-MAD, 10 runs (269 atoms): 707 to 1,552 s each on 16 vCPUs (AMD EPYC, Intel Xeon).", "r²SCAN relaxation of the stack in our DFT code, 10 runs (365 atoms): 234 to 683 s each on 16 vCPUs (AMD EPYC, Intel Xeon)."]}